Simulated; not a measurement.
{"formula": "C26H18Cl2N2Pd", "space_group": "P-1", "property": "spin–orbit splittings at the band edges", "method": {"name": "r²SCAN with spin–orbit coupling", "program": "dft", "known_error": "In our tests on 11 semiconductors with no atom heavier than tellurium, r²SCAN's split-off energies were typically 5% under the measured ones (in Carrier and Wei, arXiv:cond-mat/0403409), while its gaps are usually too narrow, and its spin splittings have had only one test against measurement (Sakano et al., arXiv:1205.3005)."}, "notes": ["The bands, and so the gap, were made self-consistent with spin–orbit coupling, with no atom moved.", "The crystal has an inversion, which with time reversal keeps every level twofold, so no band's spins are split.", "Coordinates of k are in the reciprocal axes of the conventional cell."], "caution": "The crystal's structure or ground state is in some doubt; see the notes after the results.", "values": {"r²SCAN_gap_without_the_coupling_eV": 1.85, "r²SCAN_gap_with_the_coupling_eV": 1.84, "valence_top_at": "zone-boundary point k = (0.5, 0, 0.5)", "conduction_bottom_at": "zone-boundary point k = (0.5, 0, 0)", "valence_spin_splitting_meV": 0, "valence_spin_splitting_coefficient_α_eV_Å": 0, "conduction_spin_splitting_meV": 0, "conduction_spin_splitting_coefficient_α_eV_Å": 0}, "structure": {"cell": {"a": 8.034, "b": 8.832, "c": 8.964, "alpha": 66.47, "beta": 75.54, "gamma": 67.21}, "sites": [["N", "2i", 0.1019, 0.7574, 0.9765], ["H", "2i", 0.0488, 0.3175, 0.5233], ["H", "2i", 0.1293, 0.0062, 0.2308], ["H", "2i", 0.1627, 0.4299, 0.667], ["H", "2i", 0.1968, 0.0419, 0.4667], ["H", "2i", 0.1917, 0.7664, 0.2344], ["H", "2i", 0.3196, 0.3076, 0.9099], ["H", "2i", 0.3968, 0.5235, 0.4254], ["H", "2i", 0.4564, 0.7665, 0.6134], ["H", "2i", 0.48, 0.1914, 0.1534], ["Pd", "1a", 0, 0, 0], ["C", "2i", 0.0163, 0.3068, 0.4185], ["C", "2i", 0.0619, 0.7352, 0.85], ["C", "2i", 0.0632, 0.1273, 0.256], ["C", "2i", 0.101, 0.5557, 0.6843], ["C", "2i", 0.1007, 0.1481, 0.3861], ["C", "2i", 0.1428, 0.5717, 0.821], ["C", "2i", 0.216, 0.6221, 0.0811], ["C", "2i", 0.2598, 0.4329, 0.9286], ["C", "2i", 0.2564, 0.6418, 0.2157], ["C", "2i", 0.2983, 0.4546, 0.0601], ["C", "2i", 0.3707, 0.5047, 0.3223], ["C", "2i", 0.4172, 0.3163, 0.1724], ["C", "2i", 0.4528, 0.3401, 0.3012], ["Cl", "2i", 0.227, 0.0819, 0.8026]], "relaxed_in": "r²SCAN+rVV10", "starting_structure": "a measured one from the Crystallography Open Database"}, "ground_state": {"method": "r²SCAN+rVV10", "program": "dft", "energy_above_hull_meV_per_atom": 202, "magnetic_order": "none"}, "notes_on_the_results": {"notes": ["Without the coupling, neither edge is a threefold level that lies clear of the other bands, so no split-off energy is given.", "The remaining notes are on the crystal's structure and ground state.", "In our tests on crystals of molecules, so narrow a gap in r²SCAN+rVV10 was typically 25 to 40% narrower than HSE06's."]}, "run_times": {"this_property": ["r²SCAN single point, 2 runs (49 atoms): 9 s (3×3×3 k-mesh) and 16 s (80 k-points) on 16 vCPUs (AMD EPYC).", "r²SCAN single point with band energies, 3 runs (49 atoms, 3×3×3 k-mesh): from 15 s (bands at 15 k-points) to 23 s (bands at 90 k-points) on 16 vCPUs (AMD EPYC), summing to 54 s.", "r²SCAN+SOC single point with band energies (49 atoms, 3×3×3 k-mesh, with a search for the band edges over many further k-points): 18 s on 16 vCPUs (AMD EPYC).", "Together these used 26 vCPU-minutes."]}}